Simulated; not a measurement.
{"formula": "RbTbSe2", "space_group": "R-3m", "property": "relaxed structure and ground state", "method": {"name": "r²SCAN+D3", "program": "our DFT code", "in_general": "The crystal is relaxed with density functional theory in our DFT code, a plane-wave PAW code, using r²SCAN+D3, with spin. That is r²SCAN, a meta-GGA functional, with the D3(BJ) correction for dispersion forces. DFT starts from a learned potential's guess (PET-MAD or PET-OMat) where that lies near the starting structure, and from the starting structure too where the guess goes far. A few collinear magnetic orders are tried wherever a moment survives, and the relaxation keeps the starting symmetry unless such an order lowers it. All this is at 0 K, for perfectly ordered crystals, without zero-point energy, spin–orbit coupling or a Hubbard U. D3 adds an attraction between pairs of atoms, whose strength goes by their elements and their numbers of neighbours. It is used with Becke–Johnson damping and without its three-body term. D4 has one, but its pair terms differ too, since they depend on charges and have other fitted numbers. In the binding between layers, chains or molecules, that difference outweighed the triples in about half of 38 crystals that we compared. For some elements the pairs' strength can change abruptly with the number of neighbours, which put steps of up to 75 meV per atom in the energies of their measured crystals as we scaled the cells. Such steps turned up with Cr, Mn, Fe, Co, Ni, Ge, Mo, Tc, Ru, Pd, In, Sn, W, Re, Tl and Pb, though seldom with some of them.", "caveats": ["Holding 4f in the core leaves false steps in formation energy. Beyond La's own error against measurement, our sesquioxides in plain r²SCAN are bound too weakly by 0.4 eV for each Pr, 0.25 for Nd and 0.1 for Sm, and too strongly by up to 0.1 for Tb to Er and 0.2 for Tm.", "The steps are smaller in alloys. The energy above competing phases mostly cancels these steps. A frozen 4f shell overstates the lanthanides' contraction. In our r²SCAN tests against measured cells, insulators' volumes were typically 2% too large with Pr or Nd and 1 to 2% too small with Dy to Tm, against 0.5% too large with Y, La or Lu.", "Our PAW files hold the 4f electrons of Tb in the core, as those of a trivalent ion, so its 4f moments and levels are left out unless a method treats that shell by name."]}, "notes": ["Tb is calculated as trivalent, with its 4f electrons held in the core, so their moment and levels are left out. Its PAW file is pslibrary's, regenerated by Quantum ESPRESSO 7.5's atomic code with an added f projector that was set by agreement with VASP.", "Holding 4f in the core leaves false steps in formation energy. Beyond La's own error against measurement, our sesquioxides in plain r²SCAN are bound too weakly by 0.4 eV for each Pr, 0.25 for Nd and 0.1 for Sm, and too strongly by up to 0.1 for Tb to Er and 0.2 for Tm. Gd's and Lu's, with 4f in the valence, are 0.15 and 0.2 too weak on that scale. The steps are smaller in alloys. The energy above competing phases mostly cancels these steps. A frozen 4f shell overstates the lanthanides' contraction. In our r²SCAN tests against measured cells, insulators' volumes were typically 2% too large with Pr or Nd and 1 to 2% too small with Dy to Tm, against 0.5% too large with Y, La or Lu."], "values": {"volume_Å3_per_atom": 30.26, "density_g_per_cm3": 5.52, "band_gap_eV": 2.25, "least_direct_gap_eV": 2.99, "magnetic_order_without_4f_moments": "none"}, "structure": {"cell": {"a": 4.208, "c": 23.687}, "sites": [["Rb", "3a", 0, 0, 0], ["Tb", "3b", 0, 0, 0.5], ["Se", "6c", 0, 0, 0.2327]], "relaxed_in": "r²SCAN+D3", "starting_structure": "a measured one from the Crystallography Open Database", "before_relaxation": {"space_group": "R-3m", "cell": {"a": 4.22, "c": 23.631}, "sites": [["Rb", "3a", 0, 0, 0], ["Tb", "3b", 0, 0, 0.5], ["Se", "6c", 0, 0, 0.2327]]}}, "measured": ["Measured at 153 K: a = 4.220 Å and c = 23.631 Å (Deng et al., Inorganic Chemistry, 2002; COD 4318775). The relaxed volume is 0.3% smaller. In the measured cell, the relaxed fractional coordinates put every atom within 0.01 Å of its measured place."], "notes_on_the_results": {"notes": ["Relaxed RbTbSe₂: space group R-3m, 4 atoms in the primitive cell, 30.26 Å³ per atom, 5.52 g/cm³", "Neighbours: Rb has 6 Se at 3.40 Å [RbSe₆ octahedron, angles 76 to 104°]. Tb has 6 Se at 2.89 Å [TbSe₆ octahedron, angles 87 to 93°]. Se has 3 Tb at 2.89 Å and 3 Rb at 3.40 Å.", "Formation energy: −2.056 eV per atom, from bcc Rb (space group Im-3m), hcp Tb (space group P6_3/mmc) and trigonal Se (space group P3_121).", "Magnetism: no moments survive from a start with parallel spins. Tb's 4f moment is left out, since its 4f electrons are held in the core.", "Band gap (r²SCAN+D3): 2.25 eV, indirect, from Γ to the zone-boundary point k = (0, 0.5, 1). The least direct gap is 2.99 eV, at the zone-boundary point k = (0, 0.5, 1). Here k is in the reciprocal axes of the conventional cell."]}, "run_times": {"this_calculation": ["Our DFT code, r²SCAN+D3 single point, 2 runs (4 atoms): 7 s (100 k-points, spin-polarised) and 7 s (392 k-points) on 4 vCPUs (AMD EPYC).", "Our DFT code, r²SCAN+D3 relaxation (4 atoms, 100 k-points, 5 steps): 11 s on 4 vCPUs (AMD EPYC).", "Our DFT code, r²SCAN+D3 single point with band energies, 2 runs (4 atoms, 100 k-points): 4 s (bands at 8 k-points) and 5 s (bands at 68 k-points) on 4 vCPUs (AMD EPYC).", "s-dftd3, D3 dispersion energies at several volumes (4 atoms): 1 s on 4 vCPUs (Intel Xeon).", "Together these used 2.3 vCPU-minutes."]}}